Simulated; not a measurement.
{"formula": "Rb4OSe", "space_group": "Fddd", "property": "Bader charges", "method": {"name": "r²SCAN+rVV10, with Bader's analysis of the density", "program": "our DFT code", "known_error": "In our tests on over 100 crystals, our DFT code's and VASP's mean charges of an element differed by 0.01 e in the median, and by about 0.3 e at most, in perchlorates, where our DFT code's match a calculation with all the electrons."}, "notes": ["A Bader charge is not an oxidation state: in a salt it's usually smaller, and in an alloy it also counts how the atoms share the space.", "Our own script averages the atoms' charges, and gives any maximum of the density on a bond between two like atoms of a non-metal or metalloid to those atoms.", "The remaining notes are on the crystal's structure and ground state.", "The gap in r²SCAN+rVV10 is typically 20 to 30% too narrow, by our tests."], "values": {"mean_charges_e": {"Rb": 0.75, "O": -1.52, "Se": -1.49}, "mean_basin_volumes_Å3": {"Rb": 29.7, "O": 25.7, "Se": 50.4}}, "structure": {"origin_choice": 2, "cell": {"a": 9.954, "b": 11.358, "c": 14.289}, "sites": [["Rb", "32h", 0.088, 0.3746, 0.501], ["O", "8a", 0.125, 0.125, 0.125], ["Se", "8b", 0.125, 0.125, 0.625]], "relaxed_in": "r²SCAN+rVV10", "starting_structure": "a calculated one from the Alexandria database"}, "ground_state": {"method": "r²SCAN+rVV10", "program": "our DFT code", "energy_above_hull_meV_per_atom": 74, "magnetic_order": "none"}, "notes_on_the_results": {"notes": ["The basins leave out 4% of the cell, where the density is under 0.001 electrons per bohr³."]}, "run_times": {"this_property": ["Our DFT code, r²SCAN+rVV10 single point with Bader charges (12 atoms, 96 k-points): 45 s on 4 vCPUs (Intel Xeon)."]}}